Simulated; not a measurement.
{"material": "amorphous Y₀.₉Ge₀.₁O₁.₅₅ on 4H-SiC", "family": "amorphous insulators on GaN and silicon carbide", "design": {"channel": "4H-SiC", "host": "Y", "guest": "Ge", "share": 0.1, "nitrogen": 0}, "what": "one periodic stack of amorphous Y₀.₉Ge₀.₁O₁.₅₅ and 4H-SiC(0001), with two interfaces", "formula": "Y34C120Ge4H24O71Si120", "method": "Quenched from the melt with the learned potential PET-MAD, and partly relaxed in r²SCAN with the channel's inner planes held. The barriers use this stack's line-up, HSE06 edges for the channel, and dielectric-dependent PBE0 edges for the vibrating glass. The channel is two mirrored halves, whose backs are capped with hydrogen and face each other across a gap.", "check_against_measurements": {"summary": "Barriers for holes were compared with 18 photoemission values from three groups, mostly of simple oxides on GaN. A change of insulator within one group's values was 0.63 eV off, against 1.03 eV for predicting no change, but among the metal oxides alone it was hardly better than predicting no change. Barriers for electrons failed the same check (1.6 eV off, no better than no change), and oxynitrides, the interface's own dipole and the other properties are unchecked.", "properties": {"barrier for holes": {"bar": "missed, with an error in a change of 0.63 eV, where 0.5 was allowed and predicting no change gives 1.03", "least_change_taken_as_resolved": "0.65 eV"}}, "failed": {"barrier for electrons": "an error in a change of 1.63 eV, against a bar of 0.50 and 1.60 for predicting no change"}}, "known_limit": "Against 12 measured cases on GaN and SiC, ten of this method's conduction edges were within about 0.8 eV, as often high as low. MgO's was about 3 eV too low, and that of an oxide of Al and Ti 1.5 eV too high. So a change in the barrier for electrons between insulators was no better than predicting none.", "caveats": ["By our own rule, a cell is partly crystallised if its cations' strongest Bragg peak is over half a perfect crystal's. Glassy ones have 0.15 to 0.4 of it, and some lie between.", "The hybrid's gaps of these glasses can miss those of real films by about 2 eV either way. Silica's is 9.9 eV against a measured 8.9 (Afanas'ev and Stesmans, 2000), and MgO's barriers on GaN are 2.3 eV for holes and 0.1 for electrons, against a measured 1.2 and 2.8 (Supardan and colleagues, 2019)."], "quench_ps": 13.8, "partly_crystallised": false, "strongest_bragg_peak_of_the_cations": 0.289, "barriers_ev": {"electrons": null, "holes": null}, "r2scan_gap_at_one_k_point_ev": 0.021, "largest_force_left_ev_angstrom": 0.186, "structure_from_learned_potential": {"lattice_angstrom": [[9.228, 5.328, 0.0], [-9.228, 5.328, 0.0], [0.0, 0.0, 45.278]], "sites_fractional": [["Si", 0.0072, 0.5049, 0.6068], ["Si", 0.1734, 0.8365, 0.6058], ["Si", 0.0013, 0.998, 0.6078], ["Si", 0.1739, 0.3359, 0.6065], ["Si", 0.3403, 0.6721, 0.6049], ["Si", 0.336, 0.171, 0.6045], ["Si", 0.505, 0.4988, 0.6037], ["Si", 0.6683, 0.8294, 0.6048], ["Si", 0.5032, 0.0042, 0.6044], ["Si", 0.6692, 0.3333, 0.6069], ["Si", 0.837, 0.6697, 0.6052], ["Si", 0.8351, 0.1653, 0.6085], ["C", 0.1713, 0.669, 0.5915], ["C", 0.3364, 0.0041, 0.5912], ["C", 0.1668, 0.1671, 0.5923], ["C", 0.3376, 0.5017, 0.5916], ["C", 0.5049, 0.8373, 0.5908], ["C", 0.5041, 0.3332, 0.5907], ["C", 0.6692, 0.6651, 0.5905], ["C", 0.836, 0.0, 0.5928], ["C", 0.6721, 0.1693, 0.592], ["C", 0.8371, 0.5009, 0.5927], ["C", 0.0045, 0.8354, 0.5918], ["C", 0.0042, 0.3342, 0.5938], ["Si", 0.1669, 0.6669, 0.5499], ["Si", 0.3336, 0.0007, 0.5496], ["Si", 0.1659, 0.1664, 0.5501], ["Si", 0.3335, 0.5, 0.5497], ["Si", 0.5009, 0.8342, 0.5495], ["Si", 0.501, 0.3331, 0.5494], ["Si", 0.6671, 0.6663, 0.5492], ["Si", 0.8339, 0.0004, 0.5505], ["Si", 0.6681, 0.1673, 0.5502], ["Si", 0.834, 0.4999, 0.5504], ["Si", 0.0008, 0.8339, 0.5501], ["Si", 0.0005, 0.3332, 0.5508], ["C", 0.1667, 0.5, 0.5359], ["C", 0.3333, 0.8333, 0.5359], ["C", 0.1667, 1.0, 0.5359], ["C", 0.3333, 0.3333, 0.5359], ["C", 0.5, 0.6667, 0.5359], ["C", 0.5, 0.1667, 0.5359], ["C", 0.6667, 0.5, 0.5359], ["C", 0.8333, 0.8333, 0.5359], ["C", 0.6667, 1.0, 0.5359], ["C", 0.8333, 0.3333, 0.5359], ["C", 0.0, 0.6667, 0.5359], ["C", 0.0, 0.1667, 0.5359], ["Si", 0.1667, 0.5, 0.494], ["Si", 0.3333, 0.8333, 0.494], ["Si", 0.1667, 1.0, 0.494], ["Si", 0.3333, 0.3333, 0.494], ["Si", 0.5, 0.6667, 0.494], ["Si", 0.5, 0.1667, 0.494], ["Si", 0.6667, 0.5, 0.494], ["Si", 0.8333, 0.8333, 0.494], ["Si", 0.6667, 1.0, 0.494], ["Si", 0.8333, 0.3333, 0.494], ["Si", 0.0, 0.6667, 0.494], ["Si", 0.0, 0.1667, 0.494], ["C", 0.1667, 0.6667, 0.4801], ["C", 0.3333, 0.0, 0.4801], ["C", 0.1667, 0.1667, 0.4801], ["C", 0.3333, 0.5, 0.4801], ["C", 0.5, 0.8333, 0.4801], ["C", 0.5, 0.3333, 0.4801], ["C", 0.6667, 0.6667, 0.4801], ["C", 0.8333, 0.0, 0.4801], ["C", 0.6667, 0.1667, 0.4801], ["C", 0.8333, 0.5, 0.4801], ["C", 0.0, 0.8333, 0.4801], ["C", 0.0, 0.3333, 0.4801], ["Si", 0.1667, 0.6667, 0.4384], ["Si", 0.3333, 0.0, 0.4384], ["Si", 0.1667, 0.1667, 0.4384], ["Si", 0.3333, 0.5, 0.4384], ["Si", 0.5, 0.8333, 0.4384], ["Si", 0.5, 0.3333, 0.4384], ["Si", 0.6667, 0.6667, 0.4384], ["Si", 0.8333, 0.0, 0.4384], ["Si", 0.6667, 0.1667, 0.4384], ["Si", 0.8333, 0.5, 0.4384], ["Si", 0.0, 0.8333, 0.4384], ["Si", 0.0, 0.3333, 0.4384], ["C", 1.0, 0.5, 0.4246], ["C", 0.1667, 0.8333, 0.4246], ["C", 0.0, 0.0, 0.4246], ["C", 0.1667, 0.3333, 0.4246], ["C", 0.3333, 0.6667, 0.4246], ["C", 0.3333, 0.1667, 0.4246], ["C", 0.5, 0.5, 0.4246], ["C", 0.6667, 0.8333, 0.4246], ["C", 0.5, 1.0, 0.4246], ["C", 0.6667, 0.3333, 0.4246], ["C", 0.8333, 0.6667, 0.4246], ["C", 0.8333, 0.1667, 0.4246], ["Si", 1.0, 0.5, 0.3828], ["Si", 0.1667, 0.8333, 0.3828], ["Si", 0.0, 0.0, 0.3828], ["Si", 0.1667, 0.3333, 0.3828], ["Si", 0.3333, 0.6667, 0.3828], ["Si", 0.3333, 0.1667, 0.3828], ["Si", 0.5, 0.5, 0.3828], ["Si", 0.6667, 0.8333, 0.3828], ["Si", 0.5, 1.0, 0.3828], ["Si", 0.6667, 0.3333, 0.3828], ["Si", 0.8333, 0.6667, 0.3828], ["Si", 0.8333, 0.1667, 0.3828], ["C", 0.1667, 0.6667, 0.3689], ["C", 0.3333, 0.0, 0.3689], ["C", 0.1667, 0.1667, 0.3689], ["C", 0.3333, 0.5, 0.3689], ["C", 0.5, 0.8333, 0.3689], ["C", 0.5, 0.3333, 0.3689], ["C", 0.6667, 0.6667, 0.3689], ["C", 0.8333, 0.0, 0.3689], ["C", 0.6667, 0.1667, 0.3689], ["C", 0.8333, 0.5, 0.3689], ["C", 0.0, 0.8333, 0.3689], ["C", 0.0, 0.3333, 0.3689], ["H", 0.1667, 0.6667, 0.3453], ["H", 0.3333, 0.0, 0.3453], ["H", 0.1667, 0.1667, 0.3453], ["H", 0.3333, 0.5, 0.3453], ["H", 0.5, 0.8333, 0.3453], ["H", 0.5, 0.3333, 0.3453], ["H", 0.6667, 0.6667, 0.3453], ["H", 0.8333, 0.0, 0.3453], ["H", 0.6667, 0.1667, 0.3453], ["H", 0.8333, 0.5, 0.3453], ["H", 0.0, 0.8333, 0.3453], ["H", 0.0, 0.3333, 0.3453], ["Si", 0.9956, 0.496, 0.9988], ["Si", 0.1593, 0.8278, 0.9991], ["Si", 0.0002, 0.9969, 0.9994], ["Si", 0.1641, 0.332, 0.9976], ["Si", 0.3302, 0.6683, 0.9978], ["Si", 0.3306, 0.1664, 0.9979], ["Si", 0.4974, 0.5046, 0.999], ["Si", 0.6616, 0.8394, 0.0007], ["Si", 0.4937, 0.0023, 0.0], ["Si", 0.6648, 0.335, 0.9995], ["Si", 0.8293, 0.6697, 0.0014], ["Si", 0.8353, 0.1634, 0.0007], ["C", 0.1627, 0.6636, 0.0131], ["C", 0.3259, 0.9988, 0.0136], ["C", 0.1656, 0.1671, 0.013], ["C", 0.3299, 0.5009, 0.0128], ["C", 0.4938, 0.8346, 0.0142], ["C", 0.4974, 0.3348, 0.0128], ["C", 0.662, 0.6697, 0.0142], ["C", 0.8335, 0.9981, 0.0147], ["C", 0.6664, 0.1676, 0.0134], ["C", 0.8311, 0.5007, 0.0138], ["C", 0.9981, 0.8321, 0.0148], ["C", 0.9994, 0.333, 0.0138], ["Si", 0.1662, 0.6661, 0.0549], ["Si", 0.3315, 0.9997, 0.0551], ["Si", 0.1668, 0.167, 0.0548], ["Si", 0.3325, 0.5001, 0.0547], ["Si", 0.4984, 0.8332, 0.0554], ["Si", 0.4992, 0.3334, 0.0549], ["Si", 0.6655, 0.6671, 0.0555], ["Si", 0.8337, 0.9996, 0.0557], ["Si", 0.6667, 0.1669, 0.0552], ["Si", 0.8332, 0.4999, 0.0553], ["Si", 0.0002, 0.8335, 0.0557], ["Si", 0.0005, 0.3336, 0.0552], ["C", 0.1667, 0.5, 0.0694], ["C", 0.3333, 0.8333, 0.0694], ["C", 0.1667, 1.0, 0.0694], ["C", 0.3333, 0.3333, 0.0694], ["C", 0.5, 0.6667, 0.0694], ["C", 0.5, 0.1667, 0.0694], ["C", 0.6667, 0.5, 0.0694], ["C", 0.8333, 0.8333, 0.0694], ["C", 0.6667, 1.0, 0.0694], ["C", 0.8333, 0.3333, 0.0694], ["C", 0.0, 0.6667, 0.0694], ["C", 0.0, 0.1667, 0.0694], ["Si", 0.1667, 0.5, 0.1112], ["Si", 0.3333, 0.8333, 0.1112], ["Si", 0.1667, 1.0, 0.1112], ["Si", 0.3333, 0.3333, 0.1112], ["Si", 0.5, 0.6667, 0.1112], ["Si", 0.5, 0.1667, 0.1112], ["Si", 0.6667, 0.5, 0.1112], ["Si", 0.8333, 0.8333, 0.1112], ["Si", 0.6667, 1.0, 0.1112], ["Si", 0.8333, 0.3333, 0.1112], ["Si", 0.0, 0.6667, 0.1112], ["Si", 0.0, 0.1667, 0.1112], ["C", 0.1667, 0.6667, 0.1251], ["C", 0.3333, 0.0, 0.1251], ["C", 0.1667, 0.1667, 0.1251], ["C", 0.3333, 0.5, 0.1251], ["C", 0.5, 0.8333, 0.1251], ["C", 0.5, 0.3333, 0.1251], ["C", 0.6667, 0.6667, 0.1251], ["C", 0.8333, 0.0, 0.1251], ["C", 0.6667, 0.1667, 0.1251], ["C", 0.8333, 0.5, 0.1251], ["C", 0.0, 0.8333, 0.1251], ["C", 0.0, 0.3333, 0.1251], ["Si", 0.1667, 0.6667, 0.1668], ["Si", 0.3333, 0.0, 0.1668], ["Si", 0.1667, 0.1667, 0.1668], ["Si", 0.3333, 0.5, 0.1668], ["Si", 0.5, 0.8333, 0.1668], ["Si", 0.5, 0.3333, 0.1668], ["Si", 0.6667, 0.6667, 0.1668], ["Si", 0.8333, 0.0, 0.1668], ["Si", 0.6667, 0.1667, 0.1668], ["Si", 0.8333, 0.5, 0.1668], ["Si", 0.0, 0.8333, 0.1668], ["Si", 0.0, 0.3333, 0.1668], ["C", 1.0, 0.5, 0.1806], ["C", 0.1667, 0.8333, 0.1806], ["C", 0.0, 0.0, 0.1806], ["C", 0.1667, 0.3333, 0.1806], ["C", 0.3333, 0.6667, 0.1806], ["C", 0.3333, 0.1667, 0.1806], ["C", 0.5, 0.5, 0.1806], ["C", 0.6667, 0.8333, 0.1806], ["C", 0.5, 1.0, 0.1806], ["C", 0.6667, 0.3333, 0.1806], ["C", 0.8333, 0.6667, 0.1806], ["C", 0.8333, 0.1667, 0.1806], ["Si", 1.0, 0.5, 0.2224], ["Si", 0.1667, 0.8333, 0.2224], ["Si", 0.0, 0.0, 0.2224], ["Si", 0.1667, 0.3333, 0.2224], ["Si", 0.3333, 0.6667, 0.2224], ["Si", 0.3333, 0.1667, 0.2224], ["Si", 0.5, 0.5, 0.2224], ["Si", 0.6667, 0.8333, 0.2224], ["Si", 0.5, 1.0, 0.2224], ["Si", 0.6667, 0.3333, 0.2224], ["Si", 0.8333, 0.6667, 0.2224], ["Si", 0.8333, 0.1667, 0.2224], ["C", 0.1667, 0.6667, 0.2364], ["C", 0.3333, 0.0, 0.2364], ["C", 0.1667, 0.1667, 0.2364], ["C", 0.3333, 0.5, 0.2364], ["C", 0.5, 0.8333, 0.2364], ["C", 0.5, 0.3333, 0.2364], ["C", 0.6667, 0.6667, 0.2364], ["C", 0.8333, 0.0, 0.2364], ["C", 0.6667, 0.1667, 0.2364], ["C", 0.8333, 0.5, 0.2364], ["C", 0.0, 0.8333, 0.2364], ["C", 0.0, 0.3333, 0.2364], ["H", 0.1667, 0.6667, 0.26], ["H", 0.3333, 0.0, 0.26], ["H", 0.1667, 0.1667, 0.26], ["H", 0.3333, 0.5, 0.26], ["H", 0.5, 0.8333, 0.26], ["H", 0.5, 0.3333, 0.26], ["H", 0.6667, 0.6667, 0.26], ["H", 0.8333, 0.0, 0.26], ["H", 0.6667, 0.1667, 0.26], ["H", 0.8333, 0.5, 0.26], ["H", 0.0, 0.8333, 0.26], ["H", 0.0, 0.3333, 0.26], ["Y", 0.6624, 0.6452, 0.675], ["Y", 0.408, 0.4327, 0.7394], ["O", 0.704, 0.5529, 0.913], ["O", 0.6659, 0.339, 0.9633], ["O", 0.9524, 0.0734, 0.8359], ["O", 0.658, 0.8057, 0.6403], ["Y", 0.8995, 0.6078, 0.7396], ["O", 0.0589, 0.3667, 0.7936], ["O", 0.8243, 0.6793, 0.9659], ["O", 0.8343, 0.263, 0.8551], ["Ge", 0.9824, 0.4166, 0.8784], ["O", 0.3531, 0.6828, 0.6405], ["O", 0.6637, 0.326, 0.6431], ["Y", 0.2947, 0.5359, 0.8011], ["O", 0.8488, 0.1556, 0.9652], ["Y", 0.7924, 0.2719, 0.9351], ["O", 0.0359, 0.9671, 0.7038], ["O", 0.8793, 0.6108, 0.7887], ["O", 0.9953, 0.2993, 0.9066], ["Y", 0.5372, 0.8696, 0.6692], ["Y", 0.2077, 0.545, 0.6756], ["O", 0.0144, 0.3192, 0.6924], ["Y", 0.5381, 0.0963, 0.8716], ["Y", 0.6624, 0.6019, 0.7997], ["Y", 0.051, 0.3788, 0.7399], ["O", 0.5131, 0.5063, 0.857], ["O", 0.8076, 0.8944, 0.9019], ["Y", 0.7118, 0.8627, 0.7455], ["O", 0.758, 0.1312, 0.8011], ["O", 0.1399, 0.8105, 0.9632], ["O", 0.9711, 0.5325, 0.8484], ["O", 0.053, 0.7842, 0.8998], ["O", 0.3805, 0.7322, 0.6982], ["Y", 0.9327, 0.0836, 0.6839], ["O", 0.018, 0.5109, 0.6432], ["O", 0.3421, 0.3715, 0.9052], ["O", 0.8215, 0.5922, 0.6942], ["O", 0.3312, 0.6737, 0.9618], ["Ge", 0.8086, 0.1046, 0.8369], ["O", 0.8431, 0.3822, 0.7531], ["O", 0.6471, 0.6212, 0.7468], ["O", 0.341, 0.1918, 0.6409], ["O", 0.4818, 0.0104, 0.9649], ["Y", 0.9722, 0.1028, 0.9285], ["Y", 0.0205, 0.8106, 0.6714], ["O", 0.5307, 0.9155, 0.7576], ["Y", 0.2601, 0.4971, 0.9259], ["O", 0.4729, 0.2131, 0.7562], ["Y", 0.6526, 0.1597, 0.7451], ["Y", 0.6842, 0.7203, 0.9342], ["O", 0.5018, 0.5166, 0.9628], ["O", 0.4531, 0.0606, 0.8263], ["O", 0.4262, 0.4317, 0.7894], ["Y", 0.1885, 0.7505, 0.8615], ["Y", 0.505, 0.9056, 0.8066], ["O", 0.1616, 0.3301, 0.9618], ["Y", 0.8655, 0.4053, 0.8054], ["Ge", 0.3712, 0.3245, 0.8679], ["O", 0.4016, 0.502, 0.6885], ["Y", 0.2237, 0.0641, 0.7347], ["O", 0.7867, 0.7152, 0.8475], ["Y", 0.4175, 0.2212, 0.8022], ["Y", 0.0432, 0.8432, 0.796], ["O", 0.834, 0.1628, 0.6448], ["Y", 0.2192, 0.9753, 0.9283], ["Y", 0.2935, 0.7745, 0.7355], ["O", 0.0005, 0.9917, 0.6441], ["O", 0.6545, 0.0861, 0.9104], ["O", 0.9816, 0.4843, 0.9628], ["O", 0.4974, 0.0078, 0.6404], ["O", 0.3441, 0.9762, 0.7092], ["O", 0.5225, 0.2824, 0.8859], ["O", 0.2884, 0.5614, 0.7537], ["O", 0.6546, 0.3916, 0.8199], ["O", 0.6529, 0.8553, 0.9653], ["Y", 0.9814, 0.9165, 0.8696], ["O", 0.1837, 0.8432, 0.6414], ["O", 0.286, 0.7274, 0.8185], ["Y", 0.5044, 0.3558, 0.9325], ["O", 0.6402, 0.9637, 0.8506], ["O", 0.0786, 0.5839, 0.7138], ["O", 0.008, 0.9896, 0.964], ["O", 0.1678, 0.5529, 0.886], ["Y", 0.6041, 0.7391, 0.8633], ["Y", 0.4617, 0.133, 0.6752], ["O", 0.86, 0.4444, 0.9009], ["O", 0.4905, 0.6953, 0.9081], ["O", 0.8571, 0.1096, 0.7423], ["O", 0.5074, 0.4849, 0.6404], ["O", 0.8646, 0.8827, 0.7804], ["O", 0.7193, 0.8663, 0.6961], ["O", 0.1237, 0.0729, 0.9031], ["O", 0.3575, 0.9197, 0.8966], ["O", 0.3629, 0.2543, 0.6956], ["O", 0.1995, 0.3466, 0.644], ["Ge", 0.3535, 0.35, 0.6635], ["O", 0.1163, 0.8164, 0.7519], ["Y", 0.8417, 0.3696, 0.6747], ["Y", 0.9417, 0.6293, 0.9336], ["Y", 0.0027, 0.1293, 0.7828], ["O", 0.1745, 0.2552, 0.744], ["O", 0.6632, 0.1819, 0.698], ["O", 0.3373, 0.1693, 0.9616], ["O", 0.5425, 0.718, 0.8132], ["Y", 0.4962, 0.8823, 0.9311], ["Y", 0.7269, 0.4973, 0.8661], ["O", 0.1834, 0.0776, 0.7859], ["O", 0.8333, 0.6798, 0.641], ["O", 0.1177, 0.881, 0.8403]]}, "structure_after_r2scan": {"lattice_angstrom": [[9.228, 5.328, 0.0], [-9.228, 5.328, 0.0], [0.0, 0.0, 45.278]], "sites_fractional": [["Si", 0.0023, 0.5012, 0.6071], ["Si", 0.171, 0.8359, 0.6059], ["Si", 0.9993, 0.9974, 0.6083], ["Si", 0.1711, 0.3338, 0.6064], ["Si", 0.3365, 0.6689, 0.6051], ["Si", 0.3336, 0.1694, 0.6043], ["Si", 0.5022, 0.4972, 0.604], ["Si", 0.666, 0.8281, 0.6049], ["Si", 0.5007, 0.002, 0.6043], ["Si", 0.6656, 0.3317, 0.6064], ["Si", 0.8361, 0.669, 0.6058], ["Si", 0.832, 0.1631, 0.6076], ["C", 0.1672, 0.6661, 0.5918], ["C", 0.3342, 0.0025, 0.591], ["C", 0.1642, 0.165, 0.5922], ["C", 0.3349, 0.4996, 0.5915], ["C", 0.5016, 0.8344, 0.5909], ["C", 0.501, 0.3318, 0.5905], ["C", 0.6672, 0.6634, 0.5908], ["C", 0.8334, 0.9978, 0.5927], ["C", 0.669, 0.1672, 0.5916], ["C", 0.8342, 0.4992, 0.5926], ["C", 0.0021, 0.8343, 0.5918], ["C", 0.0014, 0.3318, 0.5935], ["Si", 0.1665, 0.6667, 0.5502], ["Si", 0.3335, 0.0008, 0.5497], ["Si", 0.1657, 0.1662, 0.5502], ["Si", 0.3336, 0.5, 0.5499], ["Si", 0.5007, 0.8339, 0.5497], ["Si", 0.5008, 0.3332, 0.5494], ["Si", 0.667, 0.6661, 0.5496], ["Si", 0.8339, 0.0002, 0.5506], ["Si", 0.6678, 0.1673, 0.5501], ["Si", 0.8339, 0.5001, 0.5505], ["Si", 0.0008, 0.8341, 0.5503], ["Si", 0.0005, 0.3332, 0.5508], ["C", 0.1667, 0.5, 0.5359], ["C", 0.3333, 0.8333, 0.5359], ["C", 0.1667, 1.0, 0.5359], ["C", 0.3333, 0.3333, 0.5359], ["C", 0.5, 0.6667, 0.5359], ["C", 0.5, 0.1667, 0.5359], ["C", 0.6667, 0.5, 0.5359], ["C", 0.8333, 0.8333, 0.5359], ["C", 0.6667, 1.0, 0.5359], ["C", 0.8333, 0.3333, 0.5359], ["C", 0.0, 0.6667, 0.5359], ["C", 0.0, 0.1667, 0.5359], ["Si", 0.1667, 0.5, 0.494], ["Si", 0.3333, 0.8333, 0.494], ["Si", 0.1667, 1.0, 0.494], ["Si", 0.3333, 0.3333, 0.494], ["Si", 0.5, 0.6667, 0.494], ["Si", 0.5, 0.1667, 0.494], ["Si", 0.6667, 0.5, 0.494], ["Si", 0.8333, 0.8333, 0.494], ["Si", 0.6667, 1.0, 0.494], ["Si", 0.8333, 0.3333, 0.494], ["Si", 0.0, 0.6667, 0.494], ["Si", 0.0, 0.1667, 0.494], ["C", 0.1667, 0.6667, 0.4801], ["C", 0.3333, 0.0, 0.4801], ["C", 0.1667, 0.1667, 0.4801], ["C", 0.3333, 0.5, 0.4801], ["C", 0.5, 0.8333, 0.4801], ["C", 0.5, 0.3333, 0.4801], ["C", 0.6667, 0.6667, 0.4801], ["C", 0.8333, 0.0, 0.4801], ["C", 0.6667, 0.1667, 0.4801], ["C", 0.8333, 0.5, 0.4801], ["C", 0.0, 0.8333, 0.4801], ["C", 0.0, 0.3333, 0.4801], ["Si", 0.1667, 0.6667, 0.4384], ["Si", 0.3333, 0.0, 0.4384], ["Si", 0.1667, 0.1667, 0.4384], ["Si", 0.3333, 0.5, 0.4384], ["Si", 0.5, 0.8333, 0.4384], ["Si", 0.5, 0.3333, 0.4384], ["Si", 0.6667, 0.6667, 0.4384], ["Si", 0.8333, 0.0, 0.4384], ["Si", 0.6667, 0.1667, 0.4384], ["Si", 0.8333, 0.5, 0.4384], ["Si", 0.0, 0.8333, 0.4384], ["Si", 0.0, 0.3333, 0.4384], ["C", 1.0, 0.5, 0.4246], ["C", 0.1667, 0.8333, 0.4246], ["C", 0.0, 0.0, 0.4246], ["C", 0.1667, 0.3333, 0.4246], ["C", 0.3333, 0.6667, 0.4246], ["C", 0.3333, 0.1667, 0.4246], ["C", 0.5, 0.5, 0.4246], ["C", 0.6667, 0.8333, 0.4246], ["C", 0.5, 1.0, 0.4246], ["C", 0.6667, 0.3333, 0.4246], ["C", 0.8333, 0.6667, 0.4246], ["C", 0.8333, 0.1667, 0.4246], ["Si", 1.0, 0.5, 0.3828], ["Si", 0.1667, 0.8333, 0.3828], ["Si", 0.0, 0.0, 0.3828], ["Si", 0.1667, 0.3333, 0.3828], ["Si", 0.3333, 0.6667, 0.3828], ["Si", 0.3333, 0.1667, 0.3828], ["Si", 0.5, 0.5, 0.3828], ["Si", 0.6667, 0.8333, 0.3828], ["Si", 0.5, 1.0, 0.3828], ["Si", 0.6667, 0.3333, 0.3828], ["Si", 0.8333, 0.6667, 0.3828], ["Si", 0.8333, 0.1667, 0.3828], ["C", 0.1667, 0.6667, 0.3689], ["C", 0.3333, 0.0, 0.3689], ["C", 0.1667, 0.1667, 0.3689], ["C", 0.3333, 0.5, 0.3689], ["C", 0.5, 0.8333, 0.3689], ["C", 0.5, 0.3333, 0.3689], ["C", 0.6667, 0.6667, 0.3689], ["C", 0.8333, 0.0, 0.3689], ["C", 0.6667, 0.1667, 0.3689], ["C", 0.8333, 0.5, 0.3689], ["C", 0.0, 0.8333, 0.3689], ["C", 0.0, 0.3333, 0.3689], ["H", 0.1667, 0.6667, 0.3453], ["H", 0.3333, 0.0, 0.3453], ["H", 0.1667, 0.1667, 0.3453], ["H", 0.3333, 0.5, 0.3453], ["H", 0.5, 0.8333, 0.3453], ["H", 0.5, 0.3333, 0.3453], ["H", 0.6667, 0.6667, 0.3453], ["H", 0.8333, 0.0, 0.3453], ["H", 0.6667, 0.1667, 0.3453], ["H", 0.8333, 0.5, 0.3453], ["H", 0.0, 0.8333, 0.3453], ["H", 0.0, 0.3333, 0.3453], ["Si", 0.9981, 0.4976, 0.9981], ["Si", 0.1667, 0.8297, 0.9983], ["Si", 0.0017, 0.9987, 0.9983], ["Si", 0.1655, 0.332, 0.9993], ["Si", 0.3311, 0.6656, 0.9992], ["Si", 0.3303, 0.1634, 0.998], ["Si", 0.4965, 0.502, 0.9998], ["Si", 0.6668, 0.8411, 0.9994], ["Si", 0.5027, 0.0066, 0.9998], ["Si", 0.6654, 0.3386, 0.9993], ["Si", 0.8305, 0.6708, 0.999], ["Si", 0.8382, 0.1666, 0.0009], ["C", 0.1636, 0.6632, 0.0134], ["C", 0.3311, 0.9983, 0.0133], ["C", 0.1656, 0.1644, 0.0133], ["C", 0.3305, 0.4994, 0.0141], ["C", 0.4971, 0.8349, 0.0135], ["C", 0.4959, 0.3323, 0.0131], ["C", 0.6633, 0.6692, 0.0135], ["C", 0.8354, 0.9992, 0.0143], ["C", 0.6695, 0.1713, 0.0137], ["C", 0.8321, 0.5025, 0.013], ["C", 0.0, 0.8321, 0.0132], ["C", 0.0, 0.3339, 0.0143], ["Si", 0.1663, 0.6662, 0.055], ["Si", 0.3329, 0.9999, 0.055], ["Si", 0.1669, 0.1665, 0.0549], ["Si", 0.3331, 0.5003, 0.0553], ["Si", 0.4996, 0.8338, 0.0551], ["Si", 0.4992, 0.3332, 0.055], ["Si", 0.6665, 0.6677, 0.0551], ["Si", 0.8345, 1.0, 0.0554], ["Si", 0.6678, 0.1683, 0.0553], ["Si", 0.8339, 0.5009, 0.0549], ["Si", 0.0006, 0.8336, 0.0549], ["Si", 0.0008, 0.3343, 0.0554], ["C", 0.1667, 0.5, 0.0694], ["C", 0.3333, 0.8333, 0.0694], ["C", 0.1667, 1.0, 0.0694], ["C", 0.3333, 0.3333, 0.0694], ["C", 0.5, 0.6667, 0.0694], ["C", 0.5, 0.1667, 0.0694], ["C", 0.6667, 0.5, 0.0694], ["C", 0.8333, 0.8333, 0.0694], ["C", 0.6667, 1.0, 0.0694], ["C", 0.8333, 0.3333, 0.0694], ["C", 0.0, 0.6667, 0.0694], ["C", 0.0, 0.1667, 0.0694], ["Si", 0.1667, 0.5, 0.1112], ["Si", 0.3333, 0.8333, 0.1112], ["Si", 0.1667, 1.0, 0.1112], ["Si", 0.3333, 0.3333, 0.1112], ["Si", 0.5, 0.6667, 0.1112], ["Si", 0.5, 0.1667, 0.1112], ["Si", 0.6667, 0.5, 0.1112], ["Si", 0.8333, 0.8333, 0.1112], ["Si", 0.6667, 1.0, 0.1112], ["Si", 0.8333, 0.3333, 0.1112], ["Si", 0.0, 0.6667, 0.1112], ["Si", 0.0, 0.1667, 0.1112], ["C", 0.1667, 0.6667, 0.1251], ["C", 0.3333, 0.0, 0.1251], ["C", 0.1667, 0.1667, 0.1251], ["C", 0.3333, 0.5, 0.1251], ["C", 0.5, 0.8333, 0.1251], ["C", 0.5, 0.3333, 0.1251], ["C", 0.6667, 0.6667, 0.1251], ["C", 0.8333, 0.0, 0.1251], ["C", 0.6667, 0.1667, 0.1251], ["C", 0.8333, 0.5, 0.1251], ["C", 0.0, 0.8333, 0.1251], ["C", 0.0, 0.3333, 0.1251], ["Si", 0.1667, 0.6667, 0.1668], ["Si", 0.3333, 0.0, 0.1668], ["Si", 0.1667, 0.1667, 0.1668], ["Si", 0.3333, 0.5, 0.1668], ["Si", 0.5, 0.8333, 0.1668], ["Si", 0.5, 0.3333, 0.1668], ["Si", 0.6667, 0.6667, 0.1668], ["Si", 0.8333, 0.0, 0.1668], ["Si", 0.6667, 0.1667, 0.1668], ["Si", 0.8333, 0.5, 0.1668], ["Si", 0.0, 0.8333, 0.1668], ["Si", 0.0, 0.3333, 0.1668], ["C", 1.0, 0.5, 0.1806], ["C", 0.1667, 0.8333, 0.1806], ["C", 0.0, 0.0, 0.1806], ["C", 0.1667, 0.3333, 0.1806], ["C", 0.3333, 0.6667, 0.1806], ["C", 0.3333, 0.1667, 0.1806], ["C", 0.5, 0.5, 0.1806], ["C", 0.6667, 0.8333, 0.1806], ["C", 0.5, 1.0, 0.1806], ["C", 0.6667, 0.3333, 0.1806], ["C", 0.8333, 0.6667, 0.1806], ["C", 0.8333, 0.1667, 0.1806], ["Si", 1.0, 0.5, 0.2224], ["Si", 0.1667, 0.8333, 0.2224], ["Si", 0.0, 0.0, 0.2224], ["Si", 0.1667, 0.3333, 0.2224], ["Si", 0.3333, 0.6667, 0.2224], ["Si", 0.3333, 0.1667, 0.2224], ["Si", 0.5, 0.5, 0.2224], ["Si", 0.6667, 0.8333, 0.2224], ["Si", 0.5, 1.0, 0.2224], ["Si", 0.6667, 0.3333, 0.2224], ["Si", 0.8333, 0.6667, 0.2224], ["Si", 0.8333, 0.1667, 0.2224], ["C", 0.1667, 0.6667, 0.2364], ["C", 0.3333, 0.0, 0.2364], ["C", 0.1667, 0.1667, 0.2364], ["C", 0.3333, 0.5, 0.2364], ["C", 0.5, 0.8333, 0.2364], ["C", 0.5, 0.3333, 0.2364], ["C", 0.6667, 0.6667, 0.2364], ["C", 0.8333, 0.0, 0.2364], ["C", 0.6667, 0.1667, 0.2364], ["C", 0.8333, 0.5, 0.2364], ["C", 0.0, 0.8333, 0.2364], ["C", 0.0, 0.3333, 0.2364], ["H", 0.1667, 0.6667, 0.26], ["H", 0.3333, 0.0, 0.26], ["H", 0.1667, 0.1667, 0.26], ["H", 0.3333, 0.5, 0.26], ["H", 0.5, 0.8333, 0.26], ["H", 0.5, 0.3333, 0.26], ["H", 0.6667, 0.6667, 0.26], ["H", 0.8333, 0.0, 0.26], ["H", 0.6667, 0.1667, 0.26], ["H", 0.8333, 0.5, 0.26], ["H", 0.0, 0.8333, 0.26], ["H", 0.0, 0.3333, 0.26], ["Y", 0.665, 0.6451, 0.6741], ["Y", 0.3831, 0.4297, 0.7382], ["O", 0.661, 0.5315, 0.9108], ["O", 0.6598, 0.3464, 0.9629], ["O", 0.9089, 0.0429, 0.8345], ["O", 0.655, 0.806, 0.6404], ["Y", 0.8892, 0.5928, 0.7399], ["O", 0.0317, 0.3456, 0.794], ["O", 0.8181, 0.6754, 0.9633], ["O", 0.7853, 0.2294, 0.854], ["Ge", 0.9203, 0.3769, 0.8811], ["O", 0.3444, 0.6745, 0.6406], ["O", 0.6571, 0.3226, 0.6423], ["Y", 0.2725, 0.5058, 0.8031], ["O", 0.8459, 0.1598, 0.9653], ["Y", 0.72, 0.2095, 0.9373], ["O", 0.0147, 0.9646, 0.7055], ["O", 0.8558, 0.5902, 0.7889], ["O", 0.9402, 0.257, 0.9062], ["Y", 0.5251, 0.8591, 0.6693], ["Y", 0.1919, 0.534, 0.6754], ["O", 0.998, 0.3059, 0.6928], ["Y", 0.4972, 0.0681, 0.8708], ["Y", 0.6354, 0.5803, 0.7981], ["Y", 0.0311, 0.3638, 0.7407], ["O", 0.4557, 0.4734, 0.8553], ["O", 0.7536, 0.8541, 0.8985], ["Y", 0.683, 0.8388, 0.7455], ["O", 0.7236, 0.108, 0.7991], ["O", 0.1674, 0.82, 0.9624], ["O", 0.9257, 0.4989, 0.8512], ["O", 0.003, 0.7638, 0.9015], ["O", 0.3619, 0.7258, 0.698], ["Y", 0.9127, 0.0691, 0.6852], ["O", 0.0043, 0.4973, 0.6435], ["O", 0.3045, 0.3579, 0.9077], ["O", 0.8287, 0.618, 0.6962], ["O", 0.3278, 0.6609, 0.9632], ["Ge", 0.7666, 0.0761, 0.8352], ["O", 0.8198, 0.3622, 0.753], ["O", 0.6172, 0.6022, 0.7468], ["O", 0.3356, 0.189, 0.6407], ["O", 0.5151, 0.0256, 0.9643], ["Y", 0.8971, 0.0504, 0.927], ["Y", 0.0296, 0.818, 0.6745], ["O", 0.5031, 0.8916, 0.7572], ["Y", 0.207, 0.4753, 0.9292], ["O", 0.4383, 0.154, 0.7566], ["Y", 0.6387, 0.1355, 0.746], ["Y", 0.6341, 0.692, 0.9333], ["O", 0.4908, 0.5037, 0.9638], ["O", 0.4127, 0.0299, 0.826], ["O", 0.4016, 0.4051, 0.7877], ["Y", 0.1441, 0.7197, 0.8648], ["Y", 0.4627, 0.8726, 0.8064], ["O", 0.1615, 0.327, 0.9641], ["Y", 0.8366, 0.3829, 0.8058], ["Ge", 0.3207, 0.3003, 0.8711], ["O", 0.3815, 0.4939, 0.6882], ["Y", 0.1994, 0.051, 0.736], ["O", 0.7382, 0.6803, 0.8464], ["Y", 0.3914, 0.1954, 0.8007], ["Y", 0.0127, 0.8246, 0.796], ["O", 0.8254, 0.1584, 0.6439], ["Y", 0.1625, 0.9639, 0.9285], ["Y", 0.2711, 0.7599, 0.7352], ["O", 0.9959, 0.9922, 0.6445], ["O", 0.6076, 0.035, 0.9084], ["O", 0.989, 0.4876, 0.9622], ["O", 0.4949, 0.0033, 0.6401], ["O", 0.2649, 0.9333, 0.7028], ["O", 0.4651, 0.2503, 0.8852], ["O", 0.2679, 0.5496, 0.7557], ["O", 0.6221, 0.3657, 0.8189], ["O", 0.6678, 0.8597, 0.9637], ["Y", 0.9341, 0.8838, 0.8683], ["O", 0.1827, 0.8464, 0.6413], ["O", 0.2653, 0.6878, 0.8271], ["Y", 0.4731, 0.3386, 0.9327], ["O", 0.5985, 0.9345, 0.8485], ["O", 0.0654, 0.5683, 0.716], ["O", 0.0059, 0.992, 0.9623], ["O", 0.0816, 0.5348, 0.8977], ["Y", 0.5591, 0.7128, 0.8628], ["Y", 0.425, 0.1012, 0.6752], ["O", 0.7774, 0.3798, 0.9016], ["O", 0.441, 0.6778, 0.9073], ["O", 0.8342, 0.0905, 0.7418], ["O", 0.5019, 0.4817, 0.6407], ["O", 0.8384, 0.8625, 0.7796], ["O", 0.6999, 0.8515, 0.6966], ["O", 0.064, 0.0517, 0.9008], ["O", 0.3091, 0.9048, 0.897], ["O", 0.3621, 0.2523, 0.6957], ["O", 0.1939, 0.3425, 0.6437], ["Ge", 0.3478, 0.3462, 0.6634], ["O", 0.0985, 0.8012, 0.7537], ["Y", 0.8192, 0.3306, 0.6724], ["Y", 0.8966, 0.5824, 0.9306], ["Y", 0.9727, 0.109, 0.7827], ["O", 0.1549, 0.2429, 0.7437], ["O", 0.6293, 0.139, 0.6971], ["O", 0.327, 0.1537, 0.9617], ["O", 0.5149, 0.6948, 0.8102], ["Y", 0.4255, 0.8523, 0.9313], ["Y", 0.6758, 0.4646, 0.8649], ["O", 0.1536, 0.0603, 0.7864], ["O", 0.836, 0.6806, 0.6414], ["O", 0.0746, 0.843, 0.8409]]}, "definitions": "The barrier for holes is the channel's valence edge less the insulator's, and that for electrons is the insulator's conduction edge less the channel's. By our own rule, the glass's valence edge passes over one filled level for every 20 anions, which in oxides usually puts it 0.2 to 0.7 eV under the highest, and with nitrogen can put it further. Its conduction edge passes over up to as many empty levels that are spread over fewer than ten atoms.", "notes_on_the_results": {"why_null": "Most of this design's stacks have no gap, so charge can cross their interfaces and pin the line-up. The mean barriers are left null, as are those of each stack with no gap."}, "run_times": ["r²SCAN and HSE06 on the channel's crystal (8 atoms): 8 s on 16 vCPUs (Intel Xeon).", "melt, quench and vibrations of the glass with PET-MAD, 6 runs (102 atoms): 1,871 to 2,414 s each on 4 vCPUs (AMD EPYC).", "r²SCAN relaxation of the glass in the DFT code, 6 runs (102 atoms): 98 to 624 s each on 16 vCPUs (AMD EPYC, Intel Xeon).", "levels of the glass in the DFT code, once with HSE06 and twice with dielectric-dependent PBE0, 6 runs (102 atoms): 243 to 531 s each on 16 vCPUs (AMD EPYC, Intel Xeon).", "melt and quench of the insulator on the channel with PET-MAD, 10 runs (277 atoms): 1,085 to 1,620 s each on 16 vCPUs (AMD EPYC, Intel Xeon).", "r²SCAN relaxation of the stack in the DFT code, 10 runs (373 atoms): 204 to 684 s each on 16 vCPUs (AMD EPYC, Intel Xeon)."]}